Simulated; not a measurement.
{"formula": "SbOSe", "space_group": "C2", "property": "relaxed structure and formation energy", "method": {"name": "r²SCAN+rVV10", "program": "dft", "known_error": "On layered crystals in our tests, it missed measured formation enthalpies by 0.08 eV per atom and volumes by 1.9% on average. Its competing phases and elements may have used any of our builds. Put on one zero, their energies agreed within 0.13 meV per atom in nine of ten, but about one magnetic run in fifty ended in another state."}, "notes": ["A learned potential took the relaxation's first steps, and DFT finished it. No distortion of lower symmetry was looked for, except any that an order of spins or orbitals brings, so the crystal may be unstable against one.", "The values with spin–orbit coupling rest on a further run, with no atom moved. All the others leave it out.", "The hull is built from a list of measured and predicted phases of these elements, in the same method. Most of those were relaxed by a learned potential and then loosely by DFT, which in a few left the potential's cell as it was.", "The formation energy is relative to rhombohedral Sb, O₂ molecules and trigonal Se.", "Our list of phases has no other structure of this formula, so none was compared."], "caution": "Some of these results are doubtful; see the notes after them.", "structure": {"cell": {"a": 14.984, "b": 3.969, "c": 4.316, "beta": 98.02}, "sites": [["Sb", "4c", 0.1641, 0, 0.3285], ["O", "4c", 0.2494, 0.8895, 0.7155], ["Se", "4c", 0.07, 0.417, 0.6622]], "relaxed_in": "r²SCAN+rVV10", "before_relaxation": {"source": "a calculated one from the Alexandria database", "space_group": "C2", "cell": {"a": 15.286, "b": 3.956, "c": 4.564, "beta": 97.3}, "sites": [["Sb", "4c", 0.1653, 0, 0.3357], ["O", "4c", 0.2489, 0.903, 0.7078], ["Se", "4c", 0.0695, 0.4254, 0.6503]]}}, "values": {"formation_energy_eV_per_atom": -0.791, "energy_above_hull_meV_per_atom": 116, "cohesive_energy_eV_per_atom": 3.57, "band_gap_eV": 0.97, "gap_is_direct": false, "least_direct_gap_eV": 1.47, "density_g_per_cm3": 5.66, "volume_Å3_per_atom": 21.18, "magnetic_order": "none", "formation_energy_with_spin_orbit_eV_per_atom": -0.781, "band_gap_with_spin_orbit_eV": 0.91, "least_direct_gap_with_spin_orbit_eV": 1.36, "dimensions_of_bonding": 2, "is_polar": true, "nearest_neighbours_Å": {"Sb–O": 2.0, "Se–Se": 2.35}, "neighbours": {"Sb": "3 O (1 at 2.00, 1 at 2.04 and 1 at 2.77 Å, the nearest two 84° apart) and 2 Se at 2.71 and 3.16 Å [1 more O at 3.13 Å]", "O": "3 Sb (1 at 2.00, 1 at 2.04 and 1 at 2.77 Å, the nearest two 115° apart)", "Se": "1 Se at 2.35 Å and 2 Sb at 2.71 and 3.16 Å"}, "shortest_distances_of_other_pairs_Å": {"Sb–Sb": 3.42}, "lowest_mixture_of_other_formulas": [{"formula": "SbO2", "space_group": "C2/c", "share_of_atoms": 0.5, "formation_energy_eV_per_atom": -1.571, "structure_is_from": "the Materials Project"}, {"formula": "SbSe2", "space_group": "C2/m", "share_of_atoms": 0.5, "formation_energy_eV_per_atom": -0.242, "structure_is_by_analogy": true}], "energy_above_that_mixture_meV_per_atom": 116}, "notes_on_the_results": {"notes": ["Through its 3 O and 2 Se, Sb shares edges with 4 Sb.", "The strongest bonds, judged by their lengths, form layers, and the shortest contact between those is Sb–O at 3.13 Å.", "No moments survive from a start with parallel spins.", "The band gap is indirect, from the zone-boundary point k = (1, 0, −0.5) to a point near k = (0.47, 0, 0.01). The least direct gap lies at a point near k = (0.73, 0, 0.42). Here k is in the reciprocal axes of the conventional cell.", "At its size, the gap in r²SCAN+rVV10 is typically 20 to 40% too narrow, by our tests, and can be under half the real one."]}, "run_times": {"relaxation_and_ground_state": ["The learned potential PET-MAD, first guess at the structure, which DFT may not use (6 atoms): 14 s on 4 vCPUs (AMD EPYC).", "r²SCAN+rVV10 single point, 2 runs (6 atoms): 6 s (48 k-points) and 11 s (72 k-points, spin-polarised) on 4 vCPUs (AMD EPYC).", "r²SCAN+rVV10 relaxation (6 atoms, 72 k-points, 12 steps): 25 s on 4 vCPUs (AMD EPYC).", "r²SCAN+rVV10 relaxation (6 atoms, 336 k-points, 7 steps): 18 s on 16 vCPUs (AMD EPYC).", "r²SCAN+rVV10 single point with band energies, 3 runs (6 atoms, 100 k-points): from 8 s (bands at 20 k-points) to 17 s (bands at 158 k-points) on 4 vCPUs (AMD EPYC), summing to 35 s.", "r²SCAN+rVV10+SOC single point with band energies (6 atoms, 48 k-points, bands at 13 k-points): 14 s on 4 vCPUs (AMD EPYC).", "Together these used 12 vCPU-minutes."]}}